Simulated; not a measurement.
{"formula": "Mo3S4", "space_group": "R-3", "property": "vacancy", "of": {"defect": "Mo vacancy", "charge": 0}, "method": {"name": "r²SCAN supercell, relaxed in a fixed cell", "program": "dft", "known_error": "In 25 pure metals the vacancy's energy was 0.3 eV from the measured one on average and up to 1.1 eV off; no alloy or metallic compound was checked, and of magnetic compounds only two oxides, whose O vacancies were 0.3 and 0.9 eV too high."}, "notes": ["It is in a supercell of 56 atoms that repeats every 11.0 Å."], "caution": "Some of these results are doubtful; see the notes after them.", "values": {"formation_energy_with_its_atom_put_in_its_element_eV": 2.6, "the_same_with_no_atom_moved_eV": 3.03, "element_as": "bcc Mo (space group Im-3m)", "change_of_net_moment_muB": 0.0}, "structure": {"cell": {"a": 9.243, "c": 10.955}, "sites": [["Mo", "18f", 0.0137, 0.1743, 0.3896], ["S", "6c", 0, 0, 0.2206], ["S", "18f", 0.019, 0.3785, 0.2476]], "relaxed_in": "r²SCAN", "starting_structure": "a measured one from the Crystallography Open Database"}, "ground_state": {"method": "r²SCAN", "program": "dft", "energy_above_hull_meV_per_atom": 51, "magnetic_order": "none"}, "notes_on_the_results": {"notes": ["Relaxing moves the nearest atoms: 5 S by between 0.17 Å inwards and 0.04 Å outwards; 4 Mo by 0.03 Å inwards on average.", "A learned potential (PET-OMat) gave DFT its first guess, and found no other low minimum by pushing the atoms around this vacancy.", "The crystal lies above a mixture that has elemental Mo, so Mo's chemical potential in it may be above the element's, which would raise the energy by as much."]}, "run_times": {"this_property": ["The learned potential PET-OMat, relaxations of a supercell with a vacancy (55 atoms, 1 defect position): 27 s on 16 vCPUs (AMD EPYC).", "r²SCAN relaxation in a fixed cell, 2 runs (3×3×3 k-mesh): 91 s (56 atoms, 8 steps) and 97 s (55 atoms, 9 steps) on 16 vCPUs (AMD EPYC).", "r²SCAN single point, 5 runs: from 13 s (14 atoms, 640 k-points) to 4.1 min (55 atoms, 3×3×3 k-mesh, spin-polarised) on 16 vCPUs (AMD EPYC), summing to 12 min.", "r²SCAN single point (14 atoms, 108 k-points): 9 s on 4 vCPUs (AMD EPYC).", "Together these used 4.1 vCPU-hours.", "Its runs, timed or not, include those on the perfect crystal, but not any shared ones behind its element's energy."]}}